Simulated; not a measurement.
{"formula": "MnNiPtGa", "space_group": "F-43m", "property": "magnetic moments under pressure", "method": {"name": "r²SCAN, from cells of slightly less and more volume with the shape and atoms relaxed, at 0 K", "program": "dft", "known_error": "In our tests of r²SCAN on three strongly magnetic metals, the net moment's fall with pressure was within 12% of the measured one in two of them, but three times too small in YFe₂, and in 29 crystals whose d ln m/d ln V was 1 or more, another meta-GGA found no magnetic order in half, and typically differed by a factor of two in the rest."}, "notes": ["The values leave out spin–orbit coupling.", "The remaining notes are on the crystal's structure and ground state.", "r²SCAN can give a metal moments that are too large, or that the real one lacks, and can choose the wrong order."], "caution": "Some of these results are doubtful; see the notes after them.", "structure": {"cell": {"a": 6.007}, "sites": [["Mn", "4a", 0, 0, 0], ["Ni", "4c", 0.25, 0.25, 0.25], ["Pt", "4d", 0.75, 0.75, 0.75], ["Ga", "4b", 0.5, 0.5, 0.5]], "relaxed_in": "r²SCAN", "starting_structure": "a calculated one from the Open Quantum Materials Database"}, "values": {"log_moment_slope_with_log_volume": 0.53, "hydrostatic_bulk_modulus_GPa": 174}, "ground_state": {"method": "r²SCAN", "program": "dft", "energy_above_hull_meV_per_atom": 68, "magnetic_order": "ferromagnetic"}, "notes_on_the_results": {"notes": ["With 2% less and more volume (steps of 0.02 in ln V), and the shape and atoms relaxed, in the same magnetic order, the pressure changes by +3.64 and −3.32 GPa, which is a bulk modulus of 174 GPa.", "The integral of the spin density's size, which is 1.26 μB per atom, changes by −1.15% when squeezed and by +0.97% when stretched, so d ln m/d ln V is 0.53. The net moment changes by −0.052 and +0.040 μB per formula unit.", "In this method a strain lowers the structure's energy, so it is mechanically unstable, and these results are for it with its symmetry kept."]}, "run_times": {"this_property": ["r²SCAN relaxation in a fixed cell, 3 runs (4 atoms, 16×16×16 k-mesh, spin-polarised, 1 step): 5 to 11 s each on 16 vCPUs, summing to 25 s."]}}